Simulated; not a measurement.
{"formula": "Na3Bi2UTe6", "space_group": "C2/m", "property": "effective masses", "method": {"name": "r²SCAN+rVV10 without spin–orbit coupling or phonons, as the bare bands' conductivity masses, averaged over each edge's carriers at 300 K", "program": "The DFT code and BoltzTraP2 26.3.1", "known_error": "We have no test on magnets or on bands as narrow as its holes', whose masses depend strongly on the functional, and whose real carriers often hop as small polarons."}, "notes": ["A carrier's mass is the harmonic mean over directions.", "The distance to the next band is the least at one k-point, among the states within 0.1 eV of the edge.", "The masses are averaged over magnetic domains.", "The moments are held in their order, which a real crystal may have lost at 300 K. Another order, even of nearly the same energy, can halve or double a heavy mass.", "Values are capped at 50 mₑ. A heavier mass is only rough, and the interpolation's noise can make it far too light.", "In reality an actinide's 5f bands are much changed by spin–orbit coupling and by correlation, which are left out, so the figures for any edge that is made of them are only a rough guide.", "The remaining notes are on the crystal's structure and ground state.", "A partly filled 5f shell has several states in r²SCAN, and a calculation can end in one that is up to 0.1 eV per atom above the lowest, with another gap and another ranking of the magnetic orders.", "The ground state's moments on uranium are the spins alone, without the orbital moments that spin–orbit coupling brings. The real moments on uranium, and their order, may be quite different, or they may vanish.", "The ground state's band edges weren't searched for again with spin–orbit coupling, so its gap with that may be too wide. The ground state's two gaps alone don't show whether spin–orbit coupling has inverted the bands.", "With moments on an open 5f shell, the gap in r²SCAN+rVV10 was typically one to two thirds of HSE06's in our tests, both without spin–orbit coupling, which may narrow them.", "With spin–orbit coupling a gap in r²SCAN+rVV10 is usually too narrow, unless the bands are inverted, so it needn't be nearer the real one than the gap without.", "r²SCAN+rVV10 can choose the wrong magnetic order, or give one to a crystal that really has none."], "caution": "Some of these results are doubtful; see the notes after them.", "values": {"electron_mass_mₑ": 0.7, "electron_masses_by_direction_mₑ": {"at 4° from a": 0.51, "along b": 0.54, "at 4° from the normal to the ab plane": 2.2}, "electron_density_of_states_mass_mₑ": 1.6, "effective_density_of_conduction_states_at_300_K_per_cm3": 5e+19, "distance_to_the_next_conduction_band_of_its_spin_eV": 0.02, "hole_mass_mₑ": 29, "hole_masses_by_direction_mₑ": {"along b": 17, "along a": 27, "normal to the ab plane": "over 50"}, "hole_density_of_states_mass_mₑ": 13, "effective_density_of_valence_states_at_300_K_per_cm3": 1.2e+21, "distance_to_the_next_valence_band_of_its_spin_eV": 0.03}, "structure": {"cell": {"a": 7.788, "b": 13.492, "c": 7.884, "beta": 109.2}, "sites": [["Na", "2a", 0, 0, 0], ["Na", "4g", 0, 0.3306, 0], ["Bi", "4h", 0, 0.1665, 0.5], ["U", "2d", 0, 0.5, 0.5], ["Te", "4i", 0.2442, 0, 0.7426], ["Te", "8j", 0.2483, 0.3316, 0.7404]], "relaxed_in": "r²SCAN+rVV10", "starting_structure": "a calculated one from the Alexandria database"}, "ground_state": {"method": "r²SCAN+rVV10", "program": "dft", "energy_above_hull_meV_per_atom": 8, "magnetic_order": "antiferromagnetic"}, "notes_on_the_results": {"notes": ["Spin–orbit coupling, which is left out, takes much of r²SCAN+rVV10's gap, so the real masses may be far from these, and even several times lighter.", "Holes: 17.2 mₑ along b, 26.9 along a and 150 normal to the ab plane, with a harmonic mean of 29.4. Their density-of-states mass, with all bands and valleys, is 13.2 mₑ. At the edge's own wavevector, the next band of its spin lies 0.07 eV lower. Among the states within 0.1 eV of the edge, that vertical distance falls to about 0.03 eV.", "The gap of these bands, 0.73 eV, is well under HSE06's, 1.61, so their edges may be other states than the real ones, or have other shapes.", "The magnetic cell is twice as large as the crystal's primitive cell. That folds the bands, so the next band can be the same one, brought from another wavevector."]}, "run_times": {"this_property": ["r²SCAN+rVV10 single point with band energies, 7 runs (24 atoms, 64 k-points, spin-polarised): from 3.0 min (bands at 136 k-points) to 11 min (bands at 320 k-points) on 16 vCPUs, summing to 46 min.", "BoltzTraP2, band interpolation and Boltzmann transport (24 atoms, 16 bands, 708 irreducible k-points): 40 s on 4 vCPUs (AMD EPYC).", "Together these used 12 vCPU-hours."]}}